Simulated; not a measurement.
{"formula": "Ti3CoIr2", "space_group": "P4/mmm", "property": "optical response and colour of a metal", "method": {"name": "r²SCAN", "program": "dft", "known_error": "In our tests on 21 metals, its reflectance near 633 nm missed the measured one by 4 percentage points in the median, but by 19 to 28 in copper, TiN and AuAl₂, and in an earlier test by 38 in VN."}, "notes": ["The spectrum is that of independent particles, without local fields or spin–orbit coupling. The free electrons' damping isn't calculated, but taken as 0.1 eV. The transitions between bands are smeared by 0.1 eV, and their lifetimes, which would smooth peaks and dips, are left out.", "A reflectance is a flat surface's at normal incidence, and the colour is that of its mirror reflection in daylight. They and ε are means over polarisations. The film is free-standing and has that mean ε, and the sunlight is AM1.5G. The sphere is far smaller than the wavelength, and a value for a range is a mean over photon energy.", "These are the figures of the magnetic order that is given, and can change much with that order. The plasma energy and colour can be far off if the moments are false.", "The lowest plasmon is taken as the first energy at which ε₁ rises through zero with an ε₂ under 2, or under 5 if that zero is sharp. The strongest peak of energy loss can lie far higher. Over 8 eV ε₁ often grazes zero, so the plasmon can be many eV wide, and another zero could have counted. Its energy hasn't been tested against measurement.", "The remaining notes are on the crystal's structure and ground state.", "r²SCAN puts the magnetic metals Cr, Fe and Co too low in energy beside many of their compounds, so one that has been made can seem unstable, most of all where that element is among its competing phases.", "r²SCAN can give a metal moments that are too large, or that the real one lacks, and can choose the wrong order."], "caution": "The crystal's structure or ground state is in some doubt; see the notes after the results.", "structure": {"cell": {"a": 2.97, "c": 9.778}, "sites": [["Ti", "1a", 0, 0, 0], ["Ti", "2g", 0, 0, 0.3457], ["Co", "1d", 0.5, 0.5, 0.5], ["Ir", "2h", 0.5, 0.5, 0.1786]], "relaxed_in": "r²SCAN", "starting_structure": "a calculated one from the Alexandria database"}, "values": {"unscreened_plasma_energy_of_free_electrons_eV": 3.91, "least_unscreened_plasma_energy_over_polarisations_eV": 3.45, "polarisation_of_plasmon_and_onset": "across c", "lowest_plasmon_eV": 13.96, "interband_onset_eV": null, "reflectance_percent": {"450 nm": 52, "550 nm": 52, "633 nm": 53, "650 nm": 53}, "permittivity_at_633_nm": {"ε1": 13, "ε2": 27}, "interband_ε2": {"0.5 eV": 38, "0.75 eV": 40, "1 eV": 32, "1.25 eV": 24, "1.5 eV": 20, "2 eV": 27, "3 eV": 25, "5 eV": 13}, "colour_CIELAB": {"L*": 77, "a*": 2, "b*": 0, "C*": 2}, "sunlight_absorbed_by_an_opaque_piece_percent": 45, "daylight_through_a_10_nm_film_percent": 18, "width_of_hyperbolic_range_eV": 0.0, "absorption_of_a_small_sphere_in_water_um2_per_um3": {"400 to 700 nm": 8.6, "700 to 1350 nm": 4.5}, "mean_interband_ε2_from_800_to_2500_nm": 31}, "ground_state": {"method": "r²SCAN", "program": "dft", "energy_above_hull_meV_per_atom": 47, "magnetic_order": "ferromagnetic", "kind_of_order_is_decided_in_this_method": false}, "notes_on_the_results": {"notes": ["The free electrons' plasma energy is 3.91 eV (4.1 across c and 3.4 along c). The plasmon is given for light polarised across c, where the crystal conducts best. That polarisation's ε₁ first rises through zero at 0.78 eV, but with an ε₂ of 26 that is too damped to count as a plasmon. The lowest zero that is sharp, or has little loss, is the plasmon at 13.96 eV.", "Up to 8 eV, the mean ε₂ of the transitions between bands has a local peak of 27 at 2.0 eV. For light polarised across c, the ε₂ of the transitions between bands is already over 1 at 0.3 eV, the lowest energy that is looked at, so no onset is given. A clear window, in which it stays under 1 just above the plasmon, is looked for only where the plasmon lies under 5 eV.", "At 633 nm, depending on the polarisation, it reflects 56% across c and 48% along c, a contrast of 8 points.", "The absorption of a small sphere of it in water has no strong, clear peak between 0.5 and 5 eV, but rises to 39 μm² per μm³ by 5 eV. The sphere's plasmon needs ε₁ near −3.5 and a small ε₂.", "From 0.80 eV to 1.46 eV, ε₁ is negative for one polarisation and positive for another, and that is the widest of several such stretches. But to count as hyperbolic it has to be larger in size than ε₂ in both, and no such range is 0.05 eV wide. Within that stretch it comes nearest at 1.16 eV, where ε is 12 + 27i across c and −12 + 32i along c.", "The remaining notes are on the crystal's structure and ground state.", "The magnetic order is undecided, since the lowest states are too close to rank with confidence."]}, "run_times": {"this_property": ["r²SCAN single point with independent-particle optics (6 atoms, 1,152 k-points, 103 bands, k·p interpolation between the k-points, spin-polarised): 3.0 min on 4 vCPUs (AMD EPYC)."]}}